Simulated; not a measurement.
{"formula": "HfOSe", "space_group": "P2_13", "property": "second-order optical susceptibility", "method": {"name": "r²SCAN perturbation theory to third order, for the electrons at low frequency with the ions held", "program": "The DFT code, with our own scripts for the figures over directions", "known_error": "In our tests on 17 crystals with gaps over 1.5 eV in r²SCAN, a main entry was typically 15% from the one measured with infrared light and at worst 3 times it, in NaNO₂, and small entries were far rougher."}, "notes": ["The response has local fields but no excitons, and keeps r²SCAN's own gap, which is about 2.8 eV on its k-mesh, though a mesh can miss the band edges.", "d is half of χ⁽²⁾, in Voigt's notation with x, y and z along a, b and c. Symmetry, and Kleinman's at low frequency, gives the entries that aren't listed, and all change sign in the inverted crystal.", "A powder's d is Kurtz and Perry's root mean square over orientations, which ignores phase matching. The largest d is a size, without its sign.", "A direction in square brackets is a lattice vector's.", "The values leave out spin–orbit coupling.", "The remaining notes are on the crystal's structure and ground state.", "The gap in r²SCAN is typically 20 to 30% too narrow, by our tests.", "With spin–orbit coupling a gap in r²SCAN is usually too narrow, so it needn't be nearer the real one than the gap without."], "structure": {"cell": {"a": 5.806}, "sites": [["Hf", "4a", 0.3269, 0.3269, 0.3269], ["O", "4a", 0.9002, 0.9002, 0.9002], ["Se", "4a", 0.5902, 0.5902, 0.5902]], "relaxed_in": "r²SCAN", "starting_structure": "a calculated one from the Alexandria database"}, "values": {"powder_d_pm_per_V": 22.2, "largest_d_with_pump_and_harmonic_polarised_alike_pm_per_V": 30.4, "light_polarised_for_that_d": "along [111]", "d_pm_per_V": {"d14": 26.3}, "refractive_index": 2.749, "miller_ratio_pm_per_V": 0.079}, "ground_state": {"method": "r²SCAN", "program": "dft", "energy_above_hull_meV_per_atom": 65, "magnetic_order": "none"}, "notes_on_the_results": {"notes": ["Miller's ratio is the powder's d over the cube of the mean linear susceptibility. The run bounds its own numerical error at 0.01 pm/V in an entry of d."]}, "run_times": {"this_property": ["r²SCAN DFPT Raman tensors and χ⁽²⁾ with their ground state (12 atoms, 3×3×3 k-mesh, further k-points of its own for the field's response): 59 s on 16 vCPUs (Intel Xeon)."]}}